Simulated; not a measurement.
{"material": "In₀.₁₈₇₅Ga₀.₈₁₂₅As₀.₇₅P₀.₂₅/Ge₀.₉₀₆₂₅Sn₀.₀₉₃₇₅ on Ge₀.₉₀₆₂₅Sn₀.₀₉₃₇₅(110)", "family": "junctions between semiconductors of different families", "design": {"substrate": "Ge0.90625Sn0.09375", "face": "110", "first": "In0.1875Ga0.8125As0.75P0.25", "second": "Ge0.90625Sn0.09375"}, "junction": "In₀.₁₈₇₅Ga₀.₈₁₂₅As₀.₇₅P₀.₂₅/Ge₀.₉₀₆₂₅Sn₀.₀₉₃₇₅ on Ge₀.₉₀₆₂₅Sn₀.₀₉₃₇₅(110)", "substrate": "Ge0.90625Sn0.09375", "face": "110", "method": "VASP. Each layer is strained to the substrate's lattice and relaxed in r²SCAN+rVV10. Its band edges are HSE06's, plus the shift that spin–orbit coupling gives the valence edge in r²SCAN. A superlattice of the two, relaxed in r²SCAN, lines them up. An alloy's conduction edge is the centre of its lowest unfolded valley. Its valence edge comes from the centre of its cell's three top levels, split again by the standard three-band formula, with its parents' calculated splitting under this strain and the cell's own strength of spin–orbit coupling.", "check_against_measurements": {"summary": "Against 14 measured junctions between families, the barrier for holes missed by 0.38 eV on average and by up to 0.75. Ten have germanium or its tin alloy as one side, six of them from one laboratory, and all ten steps came out too large in size. Only two join a III–V to a II–VI, and both came out about 0.2 eV too small. The other two, with silicon and copper chloride, came out 0.6 eV too small, and silicon-rich layers were left out of these rules after that was seen. Ten were measured on (001), where the offset depends on the interface's make-up, and all were calculated on (110). Barriers for electrons missed by 0.34 on average, their changes were no better than predicting none, and the gaps weren't scored.", "properties": {"barrier for holes": {"bar": "missed, with values 0.38 eV off on average against a bar of 0.34, though its error in a change is 0.17 where predicting no change has 0.49", "least_change_taken_as_resolved": "0.65 eV"}}, "failed": {"barrier for electrons": "an error in a change of 0.34 eV, against a bar of 0.17 and 0.33 for predicting no change"}}, "limits": "The atoms are at rest and the interfaces abrupt. Each layer is taken as coherent and uniform, whether or not it could be grown so. This method's gaps are mostly too small, by up to about 0.3 eV in cubic III–V compounds, 0.5 in cubic II–VI ones and 0.9 in ZnO, so it can close a narrow gap that is really open. Real interfaces between families mix and dope each other, which is left out. Against the centre of the top levels in cells of 256 atoms, in r²SCAN without spin–orbit coupling, an alloy's valence edge was mostly within 0.04 eV, but up to 0.12 too low in alloys of very unlike anions, whose highest, partly localised level lay up to 0.18 above it. The small cell also mixes the valleys, so the conduction edge can lie 0.3 eV above the cell's lowest level, and is then uncertain by about 0.1.", "definition": "A barrier is the step in energy that a carrier meets in passing from the first layer into the second, as the mean of the superlattice's two interfaces. For electrons it is the second layer's conduction edge less the first's, and for holes the first layer's valence edge less the second's.", "barriers_eV": {"HSE06": {"electrons": -0.055, "holes": -0.679}, "HSE06 with spin–orbit coupling": {"electrons": -0.055, "holes": -0.725}}, "alignment_as_calculated": "of type I, with both carriers in the second layer, though its smaller barrier is near enough to zero for the method's error to change the type", "first_layer": {"material": "In0.1875Ga0.8125As0.75P0.25", "cell": "one special quasirandom structure of 32 atoms", "unstrained_a_by_Vegards_law_A": 5.679, "mean_strain_in_plane_percent": 0.95, "strain_along_growth_axis_percent": -0.57, "mean_tensile_stress_in_plane_GPa": 1.5, "mean_bond_lengths_A": {"Ga–As": 2.461, "Ga–P": 2.398, "In–As": 2.602, "In–P": 2.536}, "band_gap_eV": {"HSE06": 1.208, "HSE06 with spin–orbit coupling": 1.143}, "HSE06_valleys_above_conduction_edge_eV": {"Γ": [0.0], "L": [0.42, 0.42, 0.56, 0.57], "X": [0.81, 0.81, 0.77], "Δ": [0.8, 0.8, 0.79]}, "splitting_of_top_two_valence_bands_from_its_parents_under_this_strain_eV": 0.075, "small_cells_own_highest_level_above_the_valence_edge_eV": 0.017, "structure_before_relaxing": {"cell_A": [[8.108, 0.0, 0.0], [0.0, 11.466, 0.0], [0.0, 0.0, 7.986]], "symbols": ["Ga", "As", "In", "As", "Ga", "P", "In", "P", "Ga", "As", "In", "As", "Ga", "P", "Ga", "As", "Ga", "As", "Ga", "As", "Ga", "As", "Ga", "As", "Ga", "As", "Ga", "As", "Ga", "P", "Ga", "As"], "positions_A": [[0.0, 0.0, 0.998], [0.0, 1.433, 2.995], [2.027, 2.866, 2.995], [2.027, 4.3, 0.998], [0.0, 0.0, 4.991], [0.0, 1.433, 6.988], [2.027, 2.866, 6.988], [2.027, 4.3, 4.991], [0.0, 5.733, 0.998], [0.0, 7.166, 2.995], [2.027, 8.6, 2.995], [2.027, 10.033, 0.998], [0.0, 5.733, 4.991], [0.0, 7.166, 6.988], [2.027, 8.6, 6.988], [2.027, 10.033, 4.991], [4.054, 0.0, 0.998], [4.054, 1.433, 2.995], [6.081, 2.866, 2.995], [6.081, 4.3, 0.998], [4.054, 0.0, 4.991], [4.054, 1.433, 6.988], [6.081, 2.866, 6.988], [6.081, 4.3, 4.991], [4.054, 5.733, 0.998], [4.054, 7.166, 2.995], [6.081, 8.6, 2.995], [6.081, 10.033, 0.998], [4.054, 5.733, 4.991], [4.054, 7.166, 6.988], [6.081, 8.6, 6.988], [6.081, 10.033, 4.991]]}, "structure_after_relaxing": {"cell_A": [[8.108, 0.0, 0.0], [0.0, 11.466, 0.0], [0.0, 0.0, 7.985]], "symbols": ["Ga", "As", "In", "As", "Ga", "P", "In", "P", "Ga", "As", "In", "As", "Ga", "P", "Ga", "As", "Ga", "As", "Ga", "As", "Ga", "As", "Ga", "As", "Ga", "As", "Ga", "As", "Ga", "P", "Ga", "As"], "positions_A": [[-0.047, -0.0, 0.931], [-0.079, 1.368, 2.999], [2.027, 2.925, 3.038], [2.025, 4.491, 0.976], [-0.052, -0.005, 5.057], [-0.1, 1.386, 6.982], [1.981, 2.862, 6.951], [2.023, 4.494, 5.021], [-0.045, 5.79, 0.931], [-0.098, 7.1, 3.001], [2.021, 8.601, 2.993], [2.017, 10.108, 0.887], [-0.0, 5.756, 5.056], [-0.009, 7.187, 6.979], [2.026, 8.537, 6.986], [2.017, 10.108, 5.1], [4.095, -0.037, 0.973], [4.134, 1.367, 3.0], [6.084, 2.872, 2.997], [6.09, 4.291, 0.961], [4.101, -0.044, 5.016], [4.148, 1.393, 6.982], [6.124, 2.817, 6.984], [6.09, 4.294, 5.028], [4.105, 5.782, 0.925], [4.152, 7.101, 3.002], [6.088, 8.585, 3.002], [6.087, 9.973, 0.976], [4.058, 5.747, 5.064], [4.063, 7.188, 6.979], [6.081, 8.51, 6.977], [6.088, 9.977, 5.012]]}}, "second_layer": {"material": "Ge0.90625Sn0.09375", "cell": "one special quasirandom structure of 32 atoms", "unstrained_a_by_Vegards_law_A": 5.733, "mean_strain_in_plane_percent": 0.0, "strain_along_growth_axis_percent": 0.18, "mean_tensile_stress_in_plane_GPa": -0.1, "mean_bond_lengths_A": {"Ge–Ge": 2.463, "Ge–Sn": 2.582, "Sn–Sn": 2.712}, "band_gap_eV": {"HSE06": 0.474, "HSE06 with spin–orbit coupling": 0.363}, "HSE06_valleys_above_conduction_edge_eV": {"Γ": [0.0], "L": [0.17, 0.14, 0.13, 0.12], "Δ": [0.5, 0.49, 0.46], "X": [0.67, 0.63, 0.6]}, "splitting_of_top_two_valence_bands_from_its_parents_under_this_strain_eV": 0.0, "small_cells_own_highest_level_above_the_valence_edge_eV": 0.022, "structure_before_relaxing": {"cell_A": [[8.108, 0.0, 0.0], [0.0, 11.466, 0.0], [0.0, 0.0, 8.108]], "symbols": ["Ge", "Ge", "Ge", "Ge", "Ge", "Ge", "Ge", "Ge", "Ge", "Ge", "Ge", "Ge", "Ge", "Ge", "Sn", "Ge", "Ge", "Ge", "Ge", "Ge", "Ge", "Ge", "Ge", "Ge", "Ge", "Ge", "Ge", "Ge", "Ge", "Sn", "Ge", "Sn"], "positions_A": [[0.0, 0.0, 1.013], [0.0, 1.433, 3.04], [2.027, 2.866, 3.04], [2.027, 4.3, 1.013], [0.0, 0.0, 5.067], [0.0, 1.433, 7.094], [2.027, 2.866, 7.094], [2.027, 4.3, 5.067], [0.0, 5.733, 1.013], [0.0, 7.166, 3.04], [2.027, 8.6, 3.04], [2.027, 10.033, 1.013], [0.0, 5.733, 5.067], [0.0, 7.166, 7.094], [2.027, 8.6, 7.094], [2.027, 10.033, 5.067], [4.054, 0.0, 1.013], [4.054, 1.433, 3.04], [6.081, 2.866, 3.04], [6.081, 4.3, 1.013], [4.054, 0.0, 5.067], [4.054, 1.433, 7.094], [6.081, 2.866, 7.094], [6.081, 4.3, 5.067], [4.054, 5.733, 1.013], [4.054, 7.166, 3.04], [6.081, 8.6, 3.04], [6.081, 10.033, 1.013], [4.054, 5.733, 5.067], [4.054, 7.166, 7.094], [6.081, 8.6, 7.094], [6.081, 10.033, 5.067]]}, "structure_after_relaxing": {"cell_A": [[8.108, 0.0, 0.0], [0.0, 11.466, 0.0], [0.0, 0.0, 8.122]], "symbols": ["Ge", "Ge", "Ge", "Ge", "Ge", "Ge", "Ge", "Ge", "Ge", "Ge", "Ge", "Ge", "Ge", "Ge", "Sn", "Ge", "Ge", "Ge", "Ge", "Ge", "Ge", "Ge", "Ge", "Ge", "Ge", "Ge", "Ge", "Ge", "Ge", "Sn", "Ge", "Sn"], "positions_A": [[-0.01, 0.043, 1.05], [-0.002, 1.479, 3.031], [2.01, 2.865, 3.029], [2.009, 4.272, 1.033], [0.066, 0.123, 5.046], [0.016, 1.459, 7.122], [2.026, 2.89, 7.123], [2.01, 4.275, 5.058], [-0.0, 5.688, 1.033], [0.012, 7.144, 3.029], [2.024, 8.61, 3.041], [2.017, 10.132, 1.115], [-0.018, 5.71, 5.061], [-0.056, 7.069, 7.125], [1.947, 8.689, 7.1], [2.014, 10.144, 4.967], [4.071, 0.024, 1.034], [4.055, 1.479, 3.032], [6.096, 2.846, 3.045], [6.092, 4.254, 1.047], [3.989, 0.1, 5.06], [4.037, 1.457, 7.121], [6.079, 2.867, 7.107], [6.091, 4.255, 5.043], [4.048, 5.611, 1.114], [4.036, 7.135, 3.024], [6.078, 8.518, 2.964], [6.101, 10.044, 1.04], [4.063, 5.637, 4.97], [4.12, 7.066, 7.119], [6.174, 8.591, 7.204], [6.096, 10.045, 5.066]]}}, "superlattice_before_relaxing": {"cell_A": [[8.108, 0.0, 0.0], [0.0, 11.466, 0.0], [0.0, 0.0, 32.215]], "symbols": ["Ga", "As", "In", "As", "Ga", "P", "In", "P", "Ga", "As", "In", "As", "Ga", "P", "Ga", "As", "Ga", "As", "Ga", "As", "Ga", "As", "Ga", "As", "Ga", "As", "Ga", "As", "Ga", "P", "Ga", "As", "Ga", "As", "In", "As", "Ga", "P", "In", "P", "Ga", "As", "In", "As", "Ga", "P", "Ga", "As", "Ga", "As", "Ga", "As", "Ga", "As", "Ga", "As", "Ga", "As", "Ga", "As", "Ga", "P", "Ga", "As", "Ge", "Ge", "Ge", "Ge", "Ge", "Ge", "Ge", "Ge", "Ge", "Ge", "Ge", "Ge", "Ge", "Ge", "Sn", "Ge", "Ge", "Ge", "Ge", "Ge", "Ge", "Ge", "Ge", "Ge", "Ge", "Ge", "Ge", "Ge", "Ge", "Sn", "Ge", "Sn", "Ge", "Ge", "Ge", "Ge", "Ge", "Ge", "Ge", "Ge", "Ge", "Ge", "Ge", "Ge", "Ge", "Ge", "Sn", "Ge", "Ge", "Ge", "Ge", "Ge", "Ge", "Ge", "Ge", "Ge", "Ge", "Ge", "Ge", "Ge", "Ge", "Sn", "Ge", "Sn"], "positions_A": [[8.061, 11.466, 0.931], [8.029, 1.368, 2.999], [2.027, 2.925, 3.038], [2.025, 4.491, 0.976], [8.055, 11.461, 5.057], [8.008, 1.386, 6.982], [1.981, 2.862, 6.951], [2.023, 4.494, 5.021], [8.062, 5.79, 0.931], [8.01, 7.1, 3.001], [2.021, 8.601, 2.993], [2.017, 10.108, 0.887], [8.107, 5.756, 5.056], [8.099, 7.187, 6.979], [2.026, 8.537, 6.986], [2.017, 10.108, 5.1], [4.095, 11.429, 0.973], [4.134, 1.367, 3.0], [6.084, 2.872, 2.997], [6.09, 4.291, 0.961], [4.101, 11.422, 5.016], [4.148, 1.393, 6.982], [6.124, 2.817, 6.984], [6.09, 4.294, 5.028], [4.105, 5.782, 0.925], [4.152, 7.101, 3.002], [6.088, 8.585, 3.002], [6.087, 9.973, 0.976], [4.058, 5.747, 5.064], [4.063, 7.188, 6.979], [6.081, 8.51, 6.977], [6.088, 9.977, 5.012], [8.061, 11.466, 8.917], [8.029, 1.368, 10.984], [2.027, 2.925, 11.024], [2.025, 4.491, 8.961], [8.055, 11.461, 13.042], [8.008, 1.386, 14.967], [1.981, 2.862, 14.936], [2.023, 4.494, 13.007], [8.062, 5.79, 8.917], [8.01, 7.1, 10.987], [2.021, 8.601, 10.978], [2.017, 10.108, 8.872], [8.107, 5.756, 13.042], [8.099, 7.187, 14.965], [2.026, 8.537, 14.971], [2.017, 10.108, 13.085], [4.095, 11.429, 8.959], [4.134, 1.367, 10.985], [6.084, 2.872, 10.983], [6.09, 4.291, 8.946], [4.101, 11.422, 13.001], [4.148, 1.393, 14.968], [6.124, 2.817, 14.969], [6.09, 4.294, 13.013], [4.105, 5.782, 8.91], [4.152, 7.101, 10.987], [6.088, 8.585, 10.988], [6.087, 9.973, 8.962], [4.058, 5.747, 13.049], [4.063, 7.188, 14.964], [6.081, 8.51, 14.963], [6.088, 9.977, 12.997], [8.097, 0.043, 17.021], [8.106, 1.479, 19.002], [2.01, 2.865, 19.0], [2.009, 4.272, 17.004], [0.066, 0.123, 21.016], [0.016, 1.459, 23.093], [2.026, 2.89, 23.094], [2.01, 4.275, 21.028], [8.108, 5.688, 17.004], [0.012, 7.144, 19.0], [2.024, 8.61, 19.012], [2.017, 10.132, 17.086], [8.089, 5.71, 21.031], [8.052, 7.069, 23.096], [1.947, 8.689, 23.07], [2.014, 10.144, 20.938], [4.071, 0.024, 17.004], [4.055, 1.479, 19.003], [6.096, 2.846, 19.016], [6.092, 4.254, 17.018], [3.989, 0.1, 21.031], [4.037, 1.457, 23.092], [6.079, 2.867, 23.077], [6.091, 4.255, 21.013], [4.048, 5.611, 17.085], [4.036, 7.135, 18.995], [6.078, 8.518, 18.935], [6.101, 10.044, 17.011], [4.063, 5.637, 20.941], [4.12, 7.066, 23.089], [6.174, 8.591, 23.175], [6.096, 10.045, 21.037], [8.097, 0.043, 25.143], [8.106, 1.479, 27.124], [2.01, 2.865, 27.122], [2.009, 4.272, 25.126], [0.066, 0.123, 29.138], [0.016, 1.459, 31.215], [2.026, 2.89, 31.216], [2.01, 4.275, 29.15], [8.108, 5.688, 25.126], [0.012, 7.144, 27.122], [2.024, 8.61, 27.134], [2.017, 10.132, 25.208], [8.089, 5.71, 29.153], [8.052, 7.069, 31.218], [1.947, 8.689, 31.192], [2.014, 10.144, 29.06], [4.071, 0.024, 25.126], [4.055, 1.479, 27.125], [6.096, 2.846, 27.138], [6.092, 4.254, 25.14], [3.989, 0.1, 29.153], [4.037, 1.457, 31.214], [6.079, 2.867, 31.199], [6.091, 4.255, 29.136], [4.048, 5.611, 25.207], [4.036, 7.135, 27.117], [6.078, 8.518, 27.057], [6.101, 10.044, 25.133], [4.063, 5.637, 29.063], [4.12, 7.066, 31.211], [6.174, 8.591, 31.297], [6.096, 10.045, 29.159]]}, "superlattice_after_relaxing": {"cell_A": [[8.108, 0.0, 0.0], [0.0, 11.466, 0.0], [0.0, 0.0, 32.215]], "symbols": ["Ga", "As", "In", "As", "Ga", "P", "In", "P", "Ga", "As", "In", "As", "Ga", "P", "Ga", "As", "Ga", "As", "Ga", "As", "Ga", "As", "Ga", "As", "Ga", "As", "Ga", "As", "Ga", "P", "Ga", "As", "Ga", "As", "In", "As", "Ga", "P", "In", "P", "Ga", "As", "In", "As", "Ga", "P", "Ga", "As", "Ga", "As", "Ga", "As", "Ga", "As", "Ga", "As", "Ga", "As", "Ga", "As", "Ga", "P", "Ga", "As", "Ge", "Ge", "Ge", "Ge", "Ge", "Ge", "Ge", "Ge", "Ge", "Ge", "Ge", "Ge", "Ge", "Ge", "Sn", "Ge", "Ge", "Ge", "Ge", "Ge", "Ge", "Ge", "Ge", "Ge", "Ge", "Ge", "Ge", "Ge", "Ge", "Sn", "Ge", "Sn", "Ge", "Ge", "Ge", "Ge", "Ge", "Ge", "Ge", "Ge", "Ge", "Ge", "Ge", "Ge", "Ge", "Ge", "Sn", "Ge", "Ge", "Ge", "Ge", "Ge", "Ge", "Ge", "Ge", "Ge", "Ge", "Ge", "Ge", "Ge", "Ge", "Sn", "Ge", "Sn"], "positions_A": [[8.059, 11.532, 0.985], [8.021, 1.275, 3.124], [2.022, 2.794, 3.06], [2.006, 4.299, 0.935], [8.056, 11.333, 5.132], [8.008, 1.288, 7.031], [1.984, 2.765, 6.958], [2.024, 4.406, 5.021], [8.053, 5.655, 0.958], [8.019, 6.991, 3.017], [2.023, 8.507, 3.001], [2.018, 10.213, 1.029], [8.114, 5.677, 5.099], [8.102, 7.09, 7.032], [2.027, 8.436, 7.037], [2.018, 9.985, 5.14], [4.109, 11.509, 0.941], [4.146, 1.276, 3.07], [6.092, 2.749, 3.087], [6.101, 4.137, 1.034], [4.101, 11.301, 5.061], [4.152, 1.297, 7.014], [6.129, 2.729, 7.012], [6.089, 4.228, 5.069], [4.106, 5.567, 1.089], [4.145, 6.992, 3.077], [6.089, 8.48, 3.008], [6.1, 10.008, 1.047], [4.051, 5.669, 5.141], [4.06, 7.091, 7.053], [6.08, 8.406, 7.018], [6.087, 9.854, 5.041], [8.061, 11.375, 8.967], [8.025, 1.278, 11.028], [2.026, 2.826, 11.057], [2.024, 4.381, 8.985], [8.05, 11.358, 13.07], [8.011, 1.305, 14.987], [1.977, 2.808, 15.027], [2.021, 4.39, 13.045], [8.066, 5.687, 8.965], [8.013, 7.006, 11.031], [2.022, 8.51, 11.02], [2.017, 10.018, 8.913], [8.107, 5.652, 13.083], [8.106, 7.122, 14.993], [2.028, 8.483, 15.042], [2.018, 10.022, 13.128], [4.094, 11.341, 8.999], [4.137, 1.277, 11.03], [6.085, 2.782, 11.013], [6.091, 4.194, 8.981], [4.108, 11.322, 13.041], [4.148, 1.328, 14.998], [6.135, 2.781, 15.059], [6.09, 4.187, 13.043], [4.102, 5.677, 8.966], [4.15, 7.006, 11.029], [6.087, 8.484, 11.0], [6.086, 9.883, 8.987], [4.056, 5.638, 13.075], [4.055, 7.12, 14.96], [6.078, 8.471, 15.017], [6.088, 9.871, 13.005], [8.095, -0.013, 16.962], [8.116, 1.571, 18.881], [2.018, 2.993, 18.983], [2.025, 4.435, 17.024], [0.066, 0.253, 20.941], [0.016, 1.563, 23.042], [2.028, 2.989, 23.086], [2.008, 4.353, 21.027], [8.108, 5.816, 16.986], [0.006, 7.255, 18.991], [2.02, 8.707, 19.0], [2.022, 10.023, 16.944], [8.086, 5.784, 20.99], [8.047, 7.163, 23.045], [1.944, 8.787, 23.023], [2.009, 10.263, 20.901], [4.059, -0.034, 17.036], [4.045, 1.568, 18.944], [6.089, 2.96, 18.94], [6.091, 4.373, 16.936], [3.987, 0.218, 20.994], [4.036, 1.558, 23.061], [6.077, 2.964, 23.053], [6.093, 4.32, 20.976], [4.059, 5.808, 16.935], [4.044, 7.252, 18.928], [6.083, 8.623, 18.942], [6.079, 10.007, 16.936], [4.066, 5.705, 20.851], [4.122, 7.159, 23.001], [6.173, 8.693, 23.142], [6.099, 10.17, 21.019], [8.096, 0.14, 25.088], [8.107, 1.577, 27.073], [2.011, 2.969, 27.086], [2.011, 4.383, 25.1], [0.071, 0.226, 29.094], [0.008, 1.516, 31.191], [2.027, 2.938, 31.117], [2.01, 4.388, 29.102], [8.105, 5.792, 25.082], [0.012, 7.248, 27.076], [2.022, 8.71, 27.092], [2.016, 10.227, 25.166], [8.093, 5.83, 29.111], [8.035, 7.117, 31.215], [1.952, 8.719, 31.128], [2.01, 10.233, 29.026], [4.069, 0.119, 25.084], [4.052, 1.576, 27.077], [6.094, 2.949, 27.109], [6.091, 4.359, 25.108], [3.979, 0.201, 29.102], [4.045, 1.515, 31.177], [6.079, 2.906, 31.097], [6.089, 4.385, 29.096], [4.05, 5.726, 25.148], [4.036, 7.242, 27.069], [6.08, 8.621, 27.038], [6.099, 10.14, 25.107], [4.057, 5.762, 29.031], [4.132, 7.096, 31.25], [6.167, 8.644, 31.238], [6.094, 10.16, 29.138]]}, "run_times": ["r²SCAN+rVV10 relaxation of a strained layer in VASP, 2 runs (32 atoms): 2,245 to 3,332 s each on 16 vCPUs (Intel Xeon).", "r²SCAN and HSE06 levels of a strained layer in VASP, 2 runs (32 atoms): 1,741 to 5,003 s each on 16 vCPUs (AMD EPYC, Intel Xeon).", "r²SCAN levels of a strained layer, without and with spin–orbit coupling, in VASP, 2 runs (32 atoms): 647 to 1,583 s each on 16 vCPUs (AMD EPYC).", "r²SCAN relaxation of the superlattice in VASP (128 atoms): 3,077 s on 60 vCPUs (Intel Xeon)."]}